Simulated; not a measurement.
{"property": "adsorption energy", "adsorbate": "SiMe3(NMe2)", "adsorbate_name": "(dimethylamino)trimethylsilane", "adsorbate_formula": "C5H15NSi", "surface": "bare W(110)", "series": ["Adsorption of trimethylsilyl compounds, Me3SiX, on bare W(110), changing the group X", "Adsorption of SiMe3(NMe2) on the close-packed faces of bare metals, changing the metal", "Adsorption of SiMe3(NMe2) on the metals, nitrides and oxides that meet in selective deposition, changing the surface"], "definition": "The energy of the slab with one adsorbate, less those of the relaxed clean slab and the free adsorbate, so that a negative one means binding. It has no zero-point, thermal or spin–orbit term.", "method": "Plane-wave PAW DFT, with a dipole correction and Gaussian smearing of 0.2 eV, extrapolated to none. r²SCAN+rVV10 relaxed the slabs at a cutoff of 570 eV with a Γ-centred 3×3 mesh. rev-vdW-DF2 and vdW-DF2 each relaxed the lowest structure and its references again, with no search of its own (so a looser form may be lower in it) and with the slab scaled to its own lattice, at 510 eV (570 for vdW-DF2). The free adsorbate is in a box, at Γ with 0.01 eV of smearing, relaxed from a conformer that the learned potential OrbMol chose. The DFT code's cutoffs are the middle of a smooth edge, and its single points have its search for lower electronic states. The slab's runs have no spin.", "slab": "The slab was cut from the bulk crystal, with 4 atomic layers. The lowest 2 are held at the bulk's places. Its cell has 64 W, and one adsorbate on one side, which is 0.88 per nm².", "search": "The learned potential PET-MAD with D3 and another learned potential proposed poses from 240 starts and 48 further moves. DFT took a few steps in 10 trials, and went on to relax 5. The search was for the whole molecule, and didn't look for its reactions, whose products may lie much lower. Starts were put in contact, so a barrier may lie between the gas and a structure here.", "known_errors": "Against 16 measured energies of NH₃ and small organic molecules on Cu, Ag, Au and Pt, r²SCAN+rVV10 failed our check. It missed them by 0.22 eV on average (31% of their mean), always binding too strongly, and changes between like cases by 0.22 eV (42%). The other methods' errors in the energies were 11% in rev-vdW-DF2, 34% in vdW-DF2 and 55% in RPBE (4 cases). None of those adsorbates had Si. Against the RPA on its own structures, on Cu, Ru, Mo and TiN, r²SCAN+rVV10 bound molecules more strongly by 0.42 eV on average (44%, in 38 cases), and atoms and radicals by 0.45 eV (12%, in 17). rev-vdW-DF2 did so by 21% and 13%. In 70 random cases, two searches that were at least as thorough as this one differed by over 0.05 eV in five (by up to 1.2 eV, or about 50%), and in a sixth only one of them found a minimum with the molecule whole. So a lower structure is missed in a few per cent or more. In 25 cases, 1.3 to 2 times the area moved the energy by 0.02 eV on average (1%), and 0.19 at most. On ten metallic faces two more held layers moved CO's and O's energies by 0.06 eV on average (2%), and by 0.13 at most.", "adsorption_energy_eV": {"r²SCAN+rVV10": -1.38, "rev-vdW-DF2": -1.13, "vdW-DF2": -0.63}, "agreement": "The 3 functionals agree on the sign. They span 0.75 eV, or 54% of r²SCAN+rVV10's value.", "log10_of_the_desorption_rate_per_s": {"about": "Only an estimate, which takes the binding energy for the barrier. Its prefactor of 1e16 per second is assumed, and could be off by two or three powers of ten. Each 0.1 eV of error in the energy is about another, and r²SCAN+rVV10 mostly binds too strongly, so the true rate is probably higher, and may lie outside the range. A reaction may come first.", "150 °C": {"r²SCAN+rVV10": 0, "range_over_the_functionals": [0, 8]}, "300 °C": {"r²SCAN+rVV10": 4, "range_over_the_functionals": [4, 10]}}, "in_r²SCAN+rVV10": {"geometry": {"about": "A bond here is a distance within 0.4 Å of the sum of two covalent radii, or 0.3 Å with H.", "binding": "Its N is bonded to 1 W of the surface.", "bonds_to_the_surface": {"adsorbate N (which had bonds to 2 C and 1 Si) to surface W": {"ang": [2.42], "bond_index_ICOBI": [0.32]}}, "height_of_its_lowest_N_over_the_outermost_W_ang": 2.51, "its_most_changed_bonds_free_and_adsorbed_ang": {"Si–N": [[1.735, 1.833]], "C–N": [[1.449, 1.483], [1.449, 1.483]], "C–H": [[1.096, 1.109], [1.092, 1.104], [1.096, 1.108], [1.092, 1.103]]}, "angles_free_and_adsorbed_deg": {"at its bonded N": [[111.6, 120.0, 120.1], [105.9, 108.2, 108.3]]}, "largest_move_in_the_slab_but_for_H_ang": {"W": 0.13}, "shortest_distance_to_its_periodic_images_ang": 5.42}, "parts_of_the_energy_eV": {"straining_the_slab": 0.14, "straining_the_adsorbate": 0.37, "between_its_periodic_images_without_the_slab": 0.0, "joining_the_two_in_those_shapes": -1.89}, "rVV10's_term_within_the_whole_eV": -0.75, "bader_charges_e": {"net_on_the_adsorbate's_atoms": -0.08, "at_its_closest_bonds_before_and_after": {"adsorbate N (which had bonds to 2 C and 1 Si)": [-1.51, -1.44], "surface W": [-0.06, 0.19]}}, "dipole_of_the_free_adsorbate_debye": 0.21, "work_function_clean_and_covered_eV": [4.99, 3.5], "d_band_centre_of_the_clean_site_from_the_fermi_level_eV": {"W": 0.0}, "other_relaxed_structures": [{"binding": "Its N is bonded to 1 W of the surface.", "closest_bonds": ["adsorbate N (which had bonds to 2 C and 1 Si) to surface W, 2.42 Å"], "energy_from_the_same_zero_eV": -1.31}, {"binding": "2 of its H are each bonded to 1 W of the surface.", "closest_bonds": ["adsorbate H (which had bonds to 1 C) to surface W, 2.16 Å", "adsorbate H (which had bonds to 1 C) to surface W, 2.16 Å"], "energy_from_the_same_zero_eV": -0.9}], "structure": {"about": "In Å, from the slab's nearest atom, with z along the outward normal.", "cell_ang": [[10.951, 0.0, 0.0], [-3.65, 10.325, 0.0], [0.0, 0.0, 28.0]], "adsorbate": ["Si -3.67 0.65 3.56", "C -3.61 2.49 3.27", "H -4.18 2.81 2.38", "H -4.10 2.98 4.11", "H -2.60 2.91 3.19", "C -5.38 -0.03 3.32", "H -5.99 0.31 4.16", "H -5.44 -1.12 3.30", "H -5.89 0.36 2.43", "C -3.20 0.37 5.35", "H -3.21 -0.68 5.65", "H -3.95 0.89 5.96", "H -2.23 0.80 5.62", "C -1.08 0.25 2.90", "N -2.43 -0.24 2.53", "C -2.46 -1.67 2.90", "H -0.98 1.32 2.70", "H -0.32 -0.30 2.32", "H -0.86 0.04 3.95", "H -3.44 -2.11 2.70", "H -2.21 -1.81 3.96", "H -1.69 -2.22 2.33"], "nearest_atoms_of_the_slab": ["W 0.00 0.00 0.00", "W -1.85 -2.61 0.00", "W -2.76 -0.01 0.15", "W -3.66 2.58 0.02", "W -5.50 -0.02 0.02", "W -4.60 -2.61 -0.02", "W -0.92 2.60 -0.02", "W -6.42 2.58 0.00", "W -4.58 5.16 0.00", "W -8.23 -0.01 0.00", "W 0.90 -2.59 0.01"]}}, "as_the_other_functionals_relaxed_it": {"rev-vdW-DF2": {"lattice_longer_by_percent": 0.3, "bond_from_its_N_to_W_ang": 2.44}, "vdW-DF2": {"lattice_longer_by_percent": 2.7, "binding": "No atom of it is within bonding distance of the surface, and it has no ordinary hydrogen bond.", "distance_from_its_N_to_W_ang": 3.21}}, "orbital_levels_from_the_vacuum_eV": {"about": "An empty level within 1.2 eV of the vacuum is left out.", "r²SCAN+rVV10": {"free_adsorbate": {"highest_filled": -4.97}}}, "runs_below": "They are those on the slab with its adsorbate, and any that ran out of memory. The references' had like inputs, and are left out with their warnings. The first steps were stopped after six on purpose, which the DFT code can call a failure.", "run_times": ["relaxations with a learned potential, and not DFT (86 atoms): 30 s on one shared H100.", "search for poses with the learned potential PET-MAD-S 1.6.0 and D3 (86 atoms): 817 s on 16 vCPUs (AMD EPYC).", "r²SCAN+rVV10 first steps from several poses in the DFT code, 3 runs (86 atoms): 790 to 2,006 s each on 8 vCPUs (AMD EPYC, Intel Xeon).", "r²SCAN+rVV10 relaxation, 5 runs (86 atoms): 139 to 1,299 s each on 8 vCPUs (AMD EPYC, Intel Xeon).", "run in the DFT code that needed more memory, 2 runs: 329 to 413 s each on 8 vCPUs (AMD EPYC).", "r²SCAN+rVV10 single point (86 atoms): 331 s on 16 vCPUs (AMD EPYC).", "r²SCAN+rVV10 single point, 2 runs (86 atoms): 330 to 403 s each on 8 vCPUs (AMD EPYC).", "rev-vdW-DF2 relaxation (86 atoms): 473 s on 8 vCPUs (AMD EPYC).", "rev-vdW-DF2 single point (86 atoms): 86 s on 8 vCPUs (AMD EPYC).", "vdW-DF2 relaxation (86 atoms): 2,192 s on 8 vCPUs (Intel Xeon).", "vdW-DF2 single point (86 atoms): 79 s on 16 vCPUs (AMD EPYC)."]}